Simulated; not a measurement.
{"formula": "CaIrO4", "space_group": "P2_1", "property": "magnetic ground state among collinear orders", "method": {"name": "r²SCAN", "program": "dft", "known_error": "On oxides and halides that come out as metals without a U in our tests, it told rightly whether a magnet has a net moment or is an antiferromagnet in 25 of 44, and gave moments to 32 of 38 that have no magnetic order. Its competing phases and elements may have used any of our builds. Put on one zero, their energies agreed within 0.13 meV per atom in nine of ten, but about one magnetic run in fifty ended in another state."}, "notes": ["The moments are spins alone, and a site's is that within a sphere whose radius is about 0.4 of its atom's shortest bond. That holds only a third to three quarters of a 4d or 5d ion's spin.", "A label such as O2 counts that element's sites, in the structure's order.", "The values with spin–orbit coupling rest on a further run, with no atom moved and the spins started along c. All the others leave it out.", "The ground state's two gaps alone don't show whether spin–orbit coupling has inverted the bands.", "Without a U, r²SCAN can turn an insulating oxide or halide with moments into a metal.", "The magnetic orders were compared without spin–orbit coupling, which is strong on Ir, and can change which is lowest.", "r²SCAN can give a metal moments that are too large, or that the real one lacks, and can choose the wrong order."], "caution": "Some of these results are doubtful; see the notes after them.", "values": {"magnetic_order": "antiferromagnetic", "kind_of_order_is_decided_in_this_method": true, "net_moment_μB_per_formula_unit": 0.0, "site_moments_μB": {"Ir": [0.82, -0.82], "O2": [0.33, -0.33], "O3": [0.38, -0.38], "O1": [0.1, -0.1], "O4": [0.04, -0.04]}, "with_spin_orbit": {"sizes_of_spin_moments_μB": {"Ir": 0.73, "O": {"from": 0.02, "to": 0.35}}}, "without_it_on_the_same_k_points": {"sizes_of_spin_moments_μB": {"Ir": 0.82, "O": {"from": 0.04, "to": 0.38}}}, "list_of_orders": [{"order": "the ground state's order (spins opposed in all of the Ir–Ir pairs at 3.60 Å, all at 3.64 Å and all at 5.75 Å)", "energy_meV_per_magnetic_atom": -76}, {"order": "spins opposed in all of the Ir–Ir pairs at 3.60 Å, all at 3.64 Å and none at 5.75 Å", "energy_meV_per_magnetic_atom": -65}, {"order": "spins opposed in none of the Ir–Ir pairs at 3.60 Å, all at 3.64 Å and all at 5.75 Å", "energy_meV_per_magnetic_atom": -53}, {"order": "spins opposed in all of the Ir–Ir pairs at 3.60 Å, none at 3.64 Å and all at 5.75 Å", "energy_meV_per_magnetic_atom": -48}, {"order": "parallel spins", "energy_meV_per_magnetic_atom": 0}]}, "structure": {"cell": {"a": 5.321, "b": 4.9, "c": 5.745, "beta": 101.85}, "sites": [["Ca", "2a", 0.2465, 0, 0.0669], ["Ir", "2a", 0.2476, 0.5595, 0.5004], ["O", "2a", 0.0223, 0.8693, 0.3821], ["O", "2a", 0.1442, 0.4233, 0.1905], ["O", "2a", 0.3532, 0.7062, 0.8019], ["O", "2a", 0.4802, 0.2556, 0.6161]], "relaxed_in": "r²SCAN", "starting_structure": "a calculated one from the Alexandria database"}, "ground_state": {"method": "r²SCAN", "program": "dft", "energy_above_hull_meV_per_atom": 53}, "notes_on_the_results": {"notes": ["By their coarse meshes of k-points, the list's energies can be several meV off.", "The crystal's relaxation began in space group P2_1/c with 12 atoms in the primitive cell, and didn't keep that symmetry.", "Spins are opposed in all of the Ir–Ir pairs at 3.60 Å and in all at 3.64 Å.", "This is the lowest state found from 31 collinear starts. The list's distances and energies, per Ir, are from rougher runs with fewer k-points, on one structure close to the final one. With the two compared states relaxed and with the full k-points, this state lies 66 meV per Ir below parallel spins. The list leaves out further states.", "Parallel spins end 43 meV per Ir lower from a later start than from their first one, which may come from another structure, other moments or another filling of the orbitals."]}}